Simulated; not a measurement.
{"material": "Cmcm YGe₃(010) on I4/mmm In(101)", "family": "joints between two conductors", "design": {"substrate": "In", "film": "YGe3", "fit": 1}, "method": "One abrupt interface between two stoichiometric slabs in vacuum, at 0 K, with the film strained to the substrate. Indices are on the axes of each space group's standard setting. Each crystal was relaxed beforehand in r²SCAN+rVV10 in VASP. The learned potential PET-MAD ranked its faces and endings, and with D3 chose the arrangement, and but for magnetic metals and some other magnets set the film's thinning and inner displacements and each slab's far face, which DFT holds as they are. r²SCAN+rVV10 in our DFT code (PAW, 480 eV, dipole correction) relaxed up to 6 Å on each side of the interface, and the same atoms of each slab alone, for up to three pairs of endings. The values are those of the pair with the highest work of separation less the cost of its two cuts, which is the potential's less what the bare slabs gain in DFT.", "check_against_measurements": {"summary": "The works were compared with published values for 30 pairs. The 6 pairs of solid elements, whose values rest on estimated surface energies, were 0.27 J/m² off (root mean square), but the 24 of a metal on a carbide, nitride or boride, mostly measured as liquid drops and then raised by 28% (the median by which the solid metals' calculated surface energies exceed their liquids' measured surface tensions), were 1.3 J/m² too high on average, and their differences hardly beat predicting none (1.15 against 1.26 J/m²). The work functions of 41 faces, nearly all of elements, were 0.31 eV off, and 0.11 eV too low on average. Works between other compounds, and the distance, are unchecked. About a fifth of the library was added after this comparison: most of its magnets, ordered alloys and semimetals, every crystal of over 24 atoms, and those with Pr, Nd or a noble gas.", "properties": {"work of separation": {"bar": "missed, with an error in a change of 1.18 J/m², against a bar of 0.45 and 1.44 for predicting no change", "least_change_taken_as_resolved": "1.45 J/m²"}, "contact potential": {"bar": "missed, with an error in a change of 0.41 eV, against a bar of 0.30 and 0.82 for predicting no change", "least_change_taken_as_resolved": "0.45 eV"}}}, "warnings": ["Nothing tests how far the two crystals would react in time, or whether this interface could be grown. Other faces, endings or oxygen contents can give very different values."], "caution": "Some of these results are doubtful; see the notes after them.", "substrate": {"formula": "In", "space_group": "I4/mmm", "face": "(101)", "cells_in_the_ending": 1, "outer_planes_before_relaxing": "In, In at 2.7 Å", "bare_work_function_eV": 4.0}, "film": {"formula": "YGe3", "space_group": "Cmcm", "face": "(010)", "cells_in_the_ending": 1, "outer_planes_before_relaxing": "Y, Ge at 1.0 Å, Ge at 2.6 Å", "on_the_relaxed_bare_face": "each element's outermost atom lies at a depth of 0.0 Å for Y and 0.6 Å for Ge", "note": "The lattice lengths are the unstrained crystal's, and the bare levels the strained film's.", "bare_work_function_eV": 2.7}, "fit": "3 cells of YGe₃(010) on 5 of In(101), with [10-1] along [1-3-1], in 47.7 Å² and 73 atoms; the film is strained by +3.3% and −1.0% in the plane and −0.5% along its normal", "values": {"work_of_separation_J_per_m2": 1.65, "shortest_distance_across_A": 3.11, "contact_potential_eV": -1.3}, "standard_errors": {}, "definitions": {"work_of_separation_J_per_m2": "The energy to part the interface into two relaxed slabs, with the film still strained.", "shortest_distance_across_A": "The shortest distance between an atom of the substrate and one of the film.", "contact_potential_eV": "The film's work function less the substrate's, on the bare faces that join."}, "search": ["the learned potential PET-MAD, with D3's dispersion, relaxed 30 placings of 3 pairs of endings, and has a work of separation of 1.62 J/m² for this one", "YGe₃ ends, before relaxing and in one cell of its face, in Y, Ge at 1.0 Å, Ge at 2.6 Å"], "other_endings": ["in the same DFT with YGe₃ ending in Ge₂, Y at 2.3 Å, which ranks 0.22 J/m² behind: contact potential +0.94 eV and work of separation 1.16 J/m², with a bare work function of 4.94 eV for YGe₃ and Ge–In nearest across (its joined cell's furthest atom, of In, moved 0.38 Å; less sure, for a rearranged bare slab and a slab that may have changed form)", "in the same DFT with YGe₃ ending in Ge₂, Ge₂ at 2.5 Å, which ranks 0.66 J/m² behind: contact potential +0.71 eV and work of separation 0.98 J/m², with a bare work function of 4.71 eV for YGe₃ and Ge–In nearest across (its joined cell's furthest atom, of In, moved 0.30 Å)"], "bonding": "shortest distance across 3.11 Å (Y–In, the film's atom first); contacts within 1.17 times their covalent radii and 0.7 Å of both atoms' shortest: Y–In 18.9 per nm² at 3.11–3.55 Å", "structure": {"cell_A": [[4.96, 2.882, 0.0], [-6.614, 5.764, 0.0], [0.0, 0.0, 44.8]], "symbols": "In In In In In In In In In In In In In In In In In In In In In In In In In Ge Ge Ge Ge Y Ge Ge Y Ge Ge Ge Ge Y Ge Ge Y Ge Ge Ge Ge Y Ge Ge Y Ge Ge Ge Ge Y Ge Ge Y Ge Ge Ge Ge Y Ge Ge Y Ge Ge Ge Ge Y Ge Ge Y", "substrate_atoms": 25, "positions_from_the_learned_potential_A": [[-1.65, 6.81, 6.52], [0.0, 5.83, 9.23], [-4.96, 4.85, 11.86], [-1.7, 6.74, 14.51], [-3.22, 5.93, 17.09], [-0.0, 3.93, 6.52], [1.65, 2.95, 9.23], [1.65, 4.85, 11.86], [-0.05, 3.8, 14.46], [-1.98, 2.95, 17.03], [-3.31, 3.93, 6.52], [-1.65, 2.95, 9.23], [-1.65, 4.85, 11.86], [-3.4, 3.87, 14.45], [-0.14, 5.49, 17.06], [1.65, 1.05, 6.52], [-3.31, 5.83, 9.23], [3.31, 1.97, 11.86], [1.58, 0.94, 14.54], [0.23, 0.17, 17.25], [3.31, 3.93, 6.52], [0.0, 0.06, 9.23], [-0.0, 1.97, 11.86], [3.28, 3.84, 14.49], [1.83, 2.92, 17.06], [-0.75, 1.17, 38.28], [1.73, 2.61, 38.26], [-0.74, 1.19, 35.79], [1.71, 2.61, 35.76], [2.28, 4.54, 33.5], [3.66, 2.14, 32.54], [1.73, 2.62, 30.96], [-0.75, 1.17, 30.0], [3.66, 2.14, 27.77], [2.28, 4.54, 27.73], [3.66, 2.13, 25.3], [2.28, 4.54, 25.27], [1.72, 2.62, 23.05], [-0.76, 1.18, 22.1], [2.29, 4.55, 20.47], [-0.16, 3.1, 19.64], [0.35, 5.01, 38.28], [-2.13, 3.57, 38.26], [0.36, 5.03, 35.79], [-2.15, 3.57, 35.76], [-1.58, 5.5, 33.5], [-0.2, 3.1, 32.54], [-2.13, 3.58, 30.96], [0.35, 5.02, 30.0], [-0.2, 3.1, 27.77], [-1.58, 5.5, 27.73], [-0.2, 3.09, 25.3], [-1.58, 5.5, 25.27], [-2.12, 3.58, 23.04], [0.36, 5.03, 22.08], [-1.56, 5.5, 20.46], [-4.03, 4.08, 19.65], [-3.51, 5.97, 38.28], [-1.02, 7.42, 38.26], [-3.5, 5.99, 35.79], [-1.05, 7.42, 35.76], [1.18, 0.69, 33.5], [-4.06, 4.06, 32.54], [-1.03, 7.42, 30.96], [-3.51, 5.98, 30.0], [-4.06, 4.06, 27.77], [1.18, 0.69, 27.73], [-4.06, 4.05, 25.3], [1.18, 0.69, 25.27], [-1.03, 7.42, 23.04], [-3.51, 5.96, 22.11], [1.15, 0.67, 20.47], [3.59, 2.11, 19.76]], "relaxed_positions_A": [[-1.65, 6.81, 6.52], [0.0, 5.83, 9.23], [-4.96, 4.85, 11.86], [-1.67, 6.7, 14.58], [-3.24, 5.89, 17.18], [0.0, 3.93, 6.52], [1.65, 2.95, 9.23], [1.65, 4.85, 11.86], [-0.05, 3.76, 14.53], [-1.98, 2.84, 17.16], [-3.31, 3.93, 6.52], [-1.65, 2.95, 9.23], [-1.65, 4.85, 11.86], [-3.39, 3.82, 14.51], [-0.19, 5.44, 17.2], [1.65, 1.05, 6.52], [-3.31, 5.83, 9.23], [3.31, 1.97, 11.86], [1.59, 0.89, 14.57], [0.22, 0.15, 17.36], [3.31, 3.93, 6.52], [0.0, 0.06, 9.23], [0.0, 1.97, 11.86], [3.26, 3.81, 14.54], [1.77, 2.87, 17.15], [-0.76, 1.16, 38.37], [1.72, 2.6, 38.35], [-0.75, 1.18, 35.88], [1.7, 2.61, 35.85], [2.27, 4.53, 33.59], [3.65, 2.13, 32.63], [1.72, 2.61, 31.05], [-0.76, 1.17, 30.09], [3.65, 2.13, 27.86], [2.27, 4.53, 27.82], [3.65, 2.12, 25.39], [2.27, 4.53, 25.36], [1.71, 2.61, 23.14], [-0.77, 1.17, 22.2], [2.28, 4.55, 20.57], [-0.17, 3.09, 19.78], [0.34, 5.0, 38.37], [-2.13, 3.57, 38.35], [0.35, 5.02, 35.88], [-2.16, 3.57, 35.85], [-1.59, 5.49, 33.59], [-0.21, 3.09, 32.63], [-2.14, 3.57, 31.05], [0.34, 5.01, 30.09], [-0.21, 3.09, 27.86], [-1.58, 5.49, 27.82], [-0.21, 3.09, 25.39], [-1.59, 5.49, 25.36], [-2.13, 3.57, 23.13], [0.35, 5.02, 22.19], [-1.57, 5.49, 20.55], [-4.04, 4.07, 19.77], [-3.52, 5.97, 38.37], [-1.03, 7.41, 38.35], [-3.51, 5.98, 35.88], [-1.06, 7.41, 35.85], [1.17, 0.69, 33.59], [-4.07, 4.05, 32.63], [-1.03, 7.41, 31.05], [-3.51, 5.97, 30.09], [-4.06, 4.05, 27.86], [1.17, 0.69, 27.82], [-4.07, 4.05, 25.39], [1.17, 0.69, 25.36], [-1.04, 7.41, 23.13], [-3.52, 5.95, 22.21], [1.14, 0.66, 20.59], [3.58, 2.1, 19.85]], "largest_force_eV_per_A": 0.027}, "notes_on_the_results": {"warnings": ["The calculated cell of In differs in shape from its measured one by over 5%, so the fit and the strains may not be the real crystal's."]}, "run_times": ["structure search with the learned potential PET-MAD and D3 (73 atoms): 136 s on 16 vCPUs (Intel Xeon).", "r²SCAN+rVV10 relaxation of a slab in our DFT code, 4 runs (25 to 73 atoms): 35 to 237 s each on 16 vCPUs (AMD EPYC).", "r²SCAN+rVV10 single point of a slab in our DFT code, 4 runs (25 to 73 atoms): 16 to 186 s each on 16 vCPUs (AMD EPYC, Intel Xeon).", "r²SCAN+rVV10 relaxation of a slab in our DFT code, 3 runs (48 to 73 atoms): 113 to 425 s each on 16 vCPUs (AMD EPYC).", "r²SCAN+rVV10 single point of a slab in our DFT code, 3 runs (48 to 73 atoms): 112 to 335 s each on 16 vCPUs (AMD EPYC, Intel Xeon)."]}